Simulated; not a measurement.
{"formula": "Ba3Rh2O9", "space_group": "R-3c", "property": "orbital make-up of the electronic states", "method": {"name": "r²SCAN, with Löwdin's projections of the states", "program": "our DFT code", "known_error": "In our tests on 61 crystals, our DFT code and VASP agreed within 0.05 eV on a centre and 1 point on a share nine times in ten, but another choice of orbitals often changes a share by 10 to 60% of itself, and typically moves a centre by 0.1 eV, or by 0.3 for an early metal's d and 0.7 for a metal's p."}, "notes": ["Our DFT code projects the states on free atoms' orbitals, made orthogonal by Löwdin's method, and our own script averages over energy, so counts and shares are approximate.", "A shell's centre is the mean energy of the middle 80% of its filled states, over all its element's atoms, and its marks are the means around their 10% and 90% points. Its count includes its share of the bonds, so a formally empty shell has one too.", "What a shell has below the lowest energy that is counted, as in the 2s bands of N, O and F, is left out, so its count can be short.", "Energies are from the valence-band top, and states are counted down to −12 eV, or −17 for Ba 5p. A shell may have gaps between its marks, so its centre is a mean and needn't be a level. Weight in a distant band can pull a mark far out, and the centre too.", "The shares of the highest filled and the lowest empty state are means over any states that are degenerate with them. Those within 0.3 eV can differ, since a flatter band nearby can outweigh that state.", "The rest of the states lies in shells that aren't named, such as most elements' outer s, or in no orbital, as between the atoms. Most metals' empty p shells aren't projected on, so their neighbours' counts and shares take in part of that weight.", "The empty d shell of Ba is projected on for the shares, and not for the counts.", "The d shell of Ba is wide enough to take in part of the neighbours' states, so its weight in the filled states can be too high.", "These states are calculated without spin–orbit coupling, which would split Ba 5p.", "The remaining notes are on the crystal's structure and ground state.", "r²SCAN can choose the wrong magnetic order, or give one to a crystal that really has none."], "caution": "The crystal's structure or ground state is in some doubt; see the notes after the results.", "structure": {"cell": {"a": 10.002, "c": 13.884}, "sites": [["Ba", "18e", 0.3337, 0, 0.25], ["Rh", "12c", 0, 0, 0.1494], ["O", "18e", 0.851, 0, 0.25], ["O", "36f", 0.0007, 0.1625, 0.4132]], "relaxed_in": "r²SCAN", "starting_structure": "a calculated one from the Alexandria database"}, "values": {"filled_shells": {"Ba 5p": {"electrons_per_atom": 5.9, "centre_eV": -10.71, "lower_mark_eV": -11.0, "upper_mark_eV": -9.7}, "Rh 4d": {"electrons_per_atom": 6.5, "centre_eV": -4.58, "lower_mark_eV": -5.9, "upper_mark_eV": -0.5}, "O 2p": {"electrons_per_atom": 4.9, "centre_eV": -2.31, "lower_mark_eV": -5.4, "upper_mark_eV": -0.5}}, "shares_within_0.3_eV_of_the_valence_band_top_percent": {"O 2p": 68, "Rh 4d": 27, "Ba 5d": 3, "the rest": 2}, "shares_within_0.3_eV_of_the_conduction_band_bottom_percent": {"O 2p": 54, "Rh 4d": 40, "Ba 5d": 4, "the rest": 3}, "shares_of_the_highest_filled_state_percent": {"O 2p": 70, "Rh 4d": 26, "Ba 5d": 2, "the rest": 2}, "shares_of_the_lowest_empty_state_percent": {"O 2p": 50, "Rh 4d": 42, "Ba 5d": 5, "the rest": 3}}, "ground_state": {"method": "r²SCAN", "program": "our DFT code", "energy_above_hull_meV_per_atom": 0, "magnetic_order": "antiferromagnetic"}, "notes_on_the_results": {"notes": ["The highest energy at which Ba 5p holds most of the states is −10.44 eV, and the next band begins 4.30 eV above that.", "The remaining notes are on the crystal's structure and ground state.", "Without a U, the gap in r²SCAN of a compound with moments on an open d shell can be several times too narrow.", "The ground state leaves out spin–orbit coupling, which is strong on Rh, and can change or remove the moments, and with them the order and any gap."]}, "run_times": {"this_property": ["Our DFT code, r²SCAN single point with density of states, 2 runs (28 atoms, 4×4×4 k-mesh, 8×8×8 k-mesh for the density of states, spin-polarised): 2.3 min each on 16 vCPUs (AMD EPYC).", "Of these, the runs added for the analysis of the shells (methods run: r²SCAN) used 37 vCPU-minutes.", "Of these, the runs added for the analysis of the band edges (methods run: r²SCAN) used 36 vCPU-minutes.", "A calculation may also rest on runs that weren't added for it."]}}